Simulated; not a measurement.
{"formula": "Rh2SnSi", "space_group": "Pmmn", "property": "orbital make-up of the electronic states", "method": {"name": "r²SCAN, with Löwdin's projections of the states", "program": "our DFT code", "known_error": "In our tests on 61 crystals, our DFT code and VASP agreed within 0.05 eV on a centre and 1 point on a share nine times in ten, but another choice of orbitals often changes a share by 10 to 60% of itself, and typically moves a centre by 0.1 eV, or by 0.3 for an early metal's d and 0.7 for a metal's p."}, "notes": ["Our DFT code projects the states on free atoms' orbitals, made orthogonal by Löwdin's method, and our own script averages over energy, so counts and shares are approximate.", "A shell's centre is the mean energy of the middle 80% of its filled states, over all its element's atoms, and its marks are the means around their 10% and 90% points. Its count includes its share of the bonds, so a formally empty shell has one too.", "Energies are from the Fermi level, and states are counted down to −12 eV, or −17 for Sn 5s, Sn 5p and Si 3p. A shell may have gaps between its marks, so its centre is a mean and needn't be a level. Weight in a distant band can pull a mark far out, and the centre too.", "Densities of states are of both spins, and are converged to about 5%, except beside narrow peaks and in dips. Those at the Fermi level are averaged over about 0.1 eV, so beside a steep edge they take in its tail.", "The rest of the states lies in shells that aren't named, such as most elements' outer s, or in no orbital, as between the atoms. Most metals' empty p shells aren't projected on, so their neighbours' counts and shares take in part of that weight.", "These states are calculated without spin–orbit coupling, which would split Sn 5p."], "structure": {"origin_choice": 2, "cell": {"a": 3.659, "b": 5.664, "c": 6.35}, "sites": [["Rh", "4e", 0.25, 0.0021, 0.1935], ["Sn", "2a", 0.25, 0.25, 0.5703], ["Si", "2b", 0.25, 0.75, 0.8933]], "relaxed_in": "r²SCAN", "starting_structure": "a calculated one from the Open Quantum Materials Database"}, "values": {"filled_shells": {"Rh 4d": {"electrons_per_atom": 8.4, "centre_eV": -3.11, "lower_mark_eV": -5.5, "upper_mark_eV": -1.3}, "Sn 5s": {"electrons_per_atom": 1.4, "centre_eV": -7.69, "lower_mark_eV": -9.8, "upper_mark_eV": -3.4}, "Sn 5p": {"electrons_per_atom": 2.4, "centre_eV": -3.51, "lower_mark_eV": -7.3, "upper_mark_eV": -1.0}, "Si 3p": {"electrons_per_atom": 2.5, "centre_eV": -4.44, "lower_mark_eV": -6.5, "upper_mark_eV": -1.8}}, "states_at_the_fermi_level_per_eV_per_atom": 0.29, "mean_states_per_eV_per_atom_in_ranges_from_the_fermi_level": {"−1.5 to 0 eV": 0.54, "−0.3 to 0 eV": 0.27, "0 to 0.3 eV": 0.29, "0 to 1.5 eV": 0.36}, "shares_at_the_fermi_level_percent": {"Rh 4d": 48, "Sn 5p": 21, "Si 3p": 14, "Sn 5s": 4, "the rest": 12}, "states_at_the_fermi_level_per_eV_per_atom_of_its_element": {"Rh 4d": 0.27, "Sn 5s": 0.046, "Sn 5p": 0.24, "Si 3p": 0.16}}, "ground_state": {"method": "r²SCAN", "program": "our DFT code", "energy_above_hull_meV_per_atom": 0, "magnetic_order": "none"}, "notes_on_the_results": {"notes": ["Within 1.5 eV of the Fermi level the density of states, per eV and atom and averaged over about 0.1 eV, is highest (1.40) at the lower end of that range. Within 1.5 eV of the Fermi level it is lowest (0.25) at −0.25 eV."]}, "run_times": {"this_property": ["Our DFT code, r²SCAN single point with density of states (8 atoms, 420 k-points, 2,376-point k-mesh for the density of states): 22 s on 16 vCPUs (AMD EPYC)."]}}